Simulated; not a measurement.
{"formula": "LaTiSb2", "space_group": "P4/nmm", "property": "electric field gradients and quadrupole couplings", "method": {"name": "r²SCAN+rVV10", "program": "dft", "known_error": "In our tests on 74 crystals, none a known magnet or with a U, 83 quadrupole couplings lay typically 10% from the measured ones, but small ones can be far off, and in four salts with nearly degenerate d orbitals Fe's Mössbauer splittings were mostly 1.6 to 3 times too large."}, "notes": ["The gradients are for atoms at rest. Vzz is the tensor's principal value of largest size. A coupling is the size of eQVzz/h, for the isotope's tabulated quadrupole moment Q (Stone, IAEA, INDC(NDS)-0833, 2021). A site's number counts its element's sites in the structure's order.", "Spin–orbit coupling is left out, which can move the gradients at and beside Sb. In our tests it moved some heavy elements' by next to nothing, and Bi's in Bi₂Se₃ by over half.", "The gradients are those of the magnetic state, whose order, uneven filling of the orbitals or slight distortion can give a site a gradient or an asymmetry that the structure's symmetry forbids. Where it makes a site's atoms differ, the largest is given. An NQR line leaves out the hyperfine field of that order, which would split it.", "The remaining notes are on the crystal's structure and ground state.", "r²SCAN+rVV10 can give a metal moments that are too large, or that the real one lacks, and can choose the wrong order."], "caution": "Some of these results are doubtful; see the notes after them.", "structure": {"origin_choice": 2, "cell": {"a": 4.308, "c": 11.454}, "sites": [["La", "2c", 0.25, 0.25, 0.2768], ["Ti", "2a", 0.75, 0.25, 0], ["Sb", "2b", 0.75, 0.25, 0.5], ["Sb", "2c", 0.25, 0.25, 0.8364]], "relaxed_in": "r²SCAN+rVV10", "starting_structure": "a calculated one from the Open Quantum Materials Database"}, "values": {"sites": {"La": {"Vzz_1e21_V_per_m2": -5.34, "asymmetry": 0.0, "isotope": "139La", "quadrupole_coupling_size_MHz": 26.6, "highest_NQR_line_MHz": 5.7}, "Ti": {"Vzz_1e21_V_per_m2": 0.07, "asymmetry": 0.0, "isotope": "49Ti", "quadrupole_coupling_size_MHz": 0.422, "highest_NQR_line_MHz": 0.09}, "Sb1": {"Vzz_1e21_V_per_m2": -37.5, "asymmetry": 0.0, "Vzz_axis": "along c", "isotope": "121Sb", "quadrupole_coupling_size_MHz": 492, "highest_NQR_line_MHz": 148}, "Sb2": {"Vzz_1e21_V_per_m2": -0.71, "asymmetry": 0.0, "Vzz_axis": "along c", "isotope": "121Sb", "quadrupole_coupling_size_MHz": 9.32, "highest_NQR_line_MHz": 2.8}}}, "ground_state": {"method": "r²SCAN+rVV10", "program": "dft", "energy_above_hull_meV_per_atom": 84, "magnetic_order": "antiferromagnetic", "kind_of_order_is_decided_in_this_method": false}, "notes_on_the_results": {"notes": ["By Löwdin's projections, Sb1's p orbital along the axis of Vzz holds 1.38 electrons, and the two across it 1.01 each on average; Sb2's p orbital along the axis of Vzz holds 1.32 electrons, and the two across it 1.29 each on average. These counts move charge from anions to cations, so they compare only between sites with like neighbours, and to about 0.03 electron. In our tests such counts followed large changes of a gradient, but not always those of about 10%.", "At La and Ti, a coarser mesh of k-points may change the gradient by up to a quarter, or by 0.04 × 10²¹ V/m² where it is small.", "The remaining notes are on the crystal's structure and ground state.", "The magnetic order is undecided, since the lowest states are too close to rank with confidence."]}, "run_times": {"this_property": ["r²SCAN+rVV10 single point with electric field gradients, 2 runs (16 atoms, spin-polarised): 85 s (484 k-points) and 99 s (256 k-points) on 16 vCPUs (Intel Xeon).", "r²SCAN+rVV10 single point (16 atoms, 256 k-points, spin-polarised): 84 s on 16 vCPUs (Intel Xeon).", "Together these used 71 vCPU-minutes."]}}